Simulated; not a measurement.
{"formula": "KCuF6", "space_group": "C2/m", "property": "electric field gradients and quadrupole couplings", "method": {"name": "r²SCAN", "program": "dft", "known_error": "In our tests on 74 crystals, 83 quadrupole couplings of various elements lay typically 10% from the measured ones, and within 25% four times in five, though small ones can be far off."}, "notes": ["The gradients are for atoms at rest. Vzz is the tensor's principal value of largest size. A coupling is the size of eQVzz/h, for the isotope's tabulated quadrupole moment Q (Stone, IAEA, INDC(NDS)-0833, 2021). A site's number counts its element's sites in the structure's order.", "The remaining notes are on the crystal's structure and ground state.", "In our tests on oxides and fluorides of Cu or Ag that is beyond divalent, the gap in r²SCAN was typically 45 to 65% narrower than HSE06's, which may itself be too wide."], "values": {"sites": {"K": {"Vzz_1e21_V_per_m2": 1.23, "asymmetry": 0.76, "isotope": "39K", "quadrupole_coupling_size_MHz": 1.79, "highest_NQR_line_MHz": 0.979}, "Cu": {"Vzz_1e21_V_per_m2": -0.16, "asymmetry": 0.72, "Vzz_axis": "at 37° to its shortest bond (to F)", "isotope": "63Cu", "quadrupole_coupling_size_MHz": 0.853, "highest_NQR_line_MHz": 0.461}, "F1": {"Vzz_1e21_V_per_m2": 31.2, "asymmetry": 0.02}, "F2": {"Vzz_1e21_V_per_m2": 30.6, "asymmetry": 0.02}}}, "structure": {"cell": {"a": 9.057, "b": 5.275, "c": 5.67, "beta": 123.37}, "sites": [["K", "2a", 0, 0, 0], ["Cu", "2d", 0, 0.5, 0.5], ["F", "4i", 0.3872, 0, 0.6726], ["F", "8j", 0.1443, 0.2654, 0.7344]], "relaxed_in": "r²SCAN", "starting_structure": "a calculated one from the Alexandria database"}, "ground_state": {"method": "r²SCAN", "program": "dft", "energy_above_hull_meV_per_atom": 45, "magnetic_order": "none"}, "notes_on_the_results": {"notes": ["By Löwdin's projections, Cu's d orbitals hold 8.61 electrons, and dxy + dx²−y² − (dxz + dyz)/2 − dz² is 0.00, with z along the axis of Vzz. These counts move charge from anions to cations, so they compare only between sites with like neighbours, and to about 0.03 electron. A positive imbalance makes Vzz more positive, but uneven p orbitals, which aren't counted, often outweigh it."]}, "run_times": {"this_property": ["r²SCAN single point with electric field gradients (8 atoms, 336 k-points): 10 s on 4 vCPUs (Intel Xeon).", "r²SCAN single point (8 atoms, 336 k-points): 20 s on 4 vCPUs (Intel Xeon).", "Together these used 2.0 vCPU-minutes."]}}